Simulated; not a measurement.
{"material": "amorphous SiO₂/largely crystalline HfO₂ with an oxide layer of 50% Al and 50% Ga", "family": "dipole layers between amorphous silica and largely crystalline hafnia", "design": {"dopant": "Ga", "codopant": "Al", "share": 50}, "added_cations_1e14_per_cm2": {"Al": 3.63, "Ga": 3.63}, "method": "Learned potentials made this structure. NEP89 quenched the two films, and PET-MAD relaxed them, and then, with every mass set to 25 u, melted the middle of the stack at 5000 K, held it at 3200 K for 4.5 ps, cooled it to 1400 K in 9 ps and then to 100 K, and relaxed it. r²SCAN at 500 eV (PAW, Γ point, dipole correction) then relaxed it for up to 12 steps, towards 0.12 eV/Å. Atoms tagged 0 stayed where the potentials put them, and those tagged 2 moved as one body. The undoped stacks' and crystalline oxides' values were calculated beforehand in the DFT code, with the same PAW files. A threshold shift is the vacuum step of a blank, which is the same stack with a layer of HfO₂, less this stack's.", "check_against_measurements": "This method missed its check: for six elements, differences between mean shifts were 0.32 V off, where 0.25 was allowed and predicting no change gives 0.44. That supports a large change's direction, and not its size. The other quantities are unchecked. Measured with Al alone, in other stacks: +40 mV for each 10¹⁴/cm² (Suarez-Segovia et al., IEEE Electron Device Letters), and +0.12 V for 0.56 nm of its oxide (Zheng et al., IEEE Transactions on Electron Devices, 2022). No measured shift was compared for Ga.", "limits": "There is no silicon channel, gate metal or fixed charge, and the layer was put at the interface by hand. The potentials have no explicit long-range electrostatics. PET-MAD's energies favour large dipoles more than r²SCAN's do, so it probably exaggerates differences between layers. The slab's free faces can set its gap. The melt's height is fixed by an assumed volume for each oxide, which the added thickness mostly repeats.", "note": "This is one small glass. Its step scatters from glass to glass by 0.6 to 1.2 V, depending on the layer, so only the mean of many is a prediction. A state's shares are as the DFT code divides it among the atoms, and another division would give other shares.", "zero_of_the_shifts": "The blank only adds HfO₂ to HfO₂, which should shift nothing, yet its vacuum step lies 0.26 ± 0.05 V from that of the stack with no layer, for an unknown cause. So the zero of these shifts is unsure by about that much, and those from the blank were mostly more negative than the measured ones.", "threshold_shift_of_all_cells_V": {"mean": 0.173, "standard_error": 0.076, "cells": 128, "mean_from_the_stack_with_no_layer": 0.437}, "r2SCAN": {"vacuum_step_hafnia_less_silica_eV": -2.905, "slab_gap_eV": 3.691, "highest_filled_state_shares": {"O": 0.97, "Si": 0.03, "Hf": 0.0, "Al": 0.01, "Ga": 0.0}, "lowest_empty_state_shares": {"O": 0.41, "Si": 0.0, "Hf": 0.53, "Al": 0.0, "Ga": 0.05}, "threshold_shift_V": 1.245, "largest_force_left_eV_per_angstrom": 0.688, "dopants": {"Al": {"effective_coordination_number": 4.15, "oxygen_bond_angstrom": 1.795, "share_of_its_oxygens_on_Si": 0.38, "share_of_its_oxygens_on_Hf": 0.54}, "Ga": {"effective_coordination_number": 3.76, "oxygen_bond_angstrom": 1.839, "share_of_its_oxygens_on_Si": 0.53, "share_of_its_oxygens_on_Hf": 0.4}}, "Si_O_Si_bridges": 40, "oxygens_on_one_Si": 16, "O_O_bonds": 0}, "structure_from_the_learned_potentials": {"cell_angstrom": [10.5, 10.5, 29.0], "elements": "O O O O O O Si O O O O Si O Si O O O O O O Si Si O O O Si O O Si Si O O Si O O O Si Si O O O Si O Si O Si O O O O O Si Si Si O O Si Si O Si O Si O Si O O O Si O O O Si O Hf Hf O O Hf O Hf Hf O O Hf O O Hf O O O O O Hf Hf Hf O O O O O O Hf O Hf O O O Hf O Hf O Hf Hf Hf O O Hf O O O O O O Hf O O O O O O O O Hf O O O Hf Hf O O Hf Hf O O O Al O Al O O O O Ga Al O Al Ga O Ga Ga O O O O", "tags": "01110010100100101010101110010100001011001011010001100111001001001101110112221122112222222111111122212222122211122111112121111222112112212122211111111111111111111111", "positions_angstrom": [[5.513, 0.102, 5.768], [9.453, 0.748, 10.023], [10.097, 6.415, 12.471], [6.12, 7.026, 10.683], [1.048, 9.253, 6.532], [4.401, 6.578, 8.656], [4.3, 3.253, 9.86], [0.268, 1.223, 5.727], [8.548, 0.084, 12.382], [9.171, 1.807, 7.713], [7.974, 6.078, 5.599], [9.442, 10.305, 13.758], [6.774, 4.021, 6.577], [9.333, 6.546, 8.34], [7.239, 5.281, 12.348], [2.059, 8.61, 8.845], [9.418, 1.002, 14.831], [5.366, 3.629, 8.659], [9.631, 6.593, 9.926], [2.837, 3.448, 9.218], [5.08, 7.682, 9.632], [8.251, 4.642, 6.377], [4.312, 4.36, 11.05], [4.72, 6.055, 12.843], [5.149, 3.441, 13.258], [6.03, 10.327, 8.782], [4.247, 4.987, 6.614], [6.782, 0.1, 10.22], [10.263, 1.562, 8.865], [2.382, 8.763, 10.401], [8.074, 7.434, 7.786], [4.642, 2.486, 6.36], [9.298, 1.867, 6.093], [9.106, 3.44, 5.655], [7.63, 2.34, 11.186], [2.879, 0.58, 6.267], [4.322, 10.4, 15.966], [1.76, 3.916, 14.61], [4.71, 0.629, 8.241], [7.489, 8.835, 5.672], [2.756, 10.079, 15.601], [4.408, 0.924, 6.651], [1.378, 7.695, 11.104], [2.916, 1.201, 11.442], [7.22, 0.104, 7.728], [4.164, 4.554, 12.654], [5.75, 8.758, 8.545], [9.016, 5.047, 7.766], [2.831, 7.26, 6.711], [1.329, 2.39, 14.613], [2.288, 10.328, 10.804], [1.318, 0.357, 6.647], [1.547, 7.996, 7.438], [1.507, 3.546, 10.184], [0.521, 5.118, 14.738], [1.173, 5.045, 10.729], [7.268, 7.373, 6.352], [4.265, 6.544, 7.034], [6.588, 7.696, 13.25], [5.257, 3.793, 7.046], [1.049, 0.831, 8.184], [6.181, 6.508, 12.231], [5.643, 7.14, 6.392], [7.098, 10.354, 6.116], [4.24, 1.789, 10.627], [3.952, 8.367, 10.576], [0.276, 7.023, 7.72], [8.099, 0.813, 10.967], [2.727, 4.417, 13.418], [0.218, 3.022, 9.382], [8.124, 0.929, 5.455], [0.328, 6.434, 11.054], [4.153, 10.26, 17.655], [0.503, 1.896, 23.114], [0.504, 7.151, 23.113], [5.756, 3.049, 23.536], [9.28, 10.039, 19.966], [5.696, 3.539, 18.222], [9.258, 8.301, 23.537], [9.255, 9.736, 22.009], [0.553, 0.886, 19.398], [7.636, 4.943, 17.873], [2.249, 8.299, 23.539], [7.503, 7.152, 23.118], [7.503, 0.647, 21.528], [4.003, 0.647, 21.526], [2.254, 4.485, 22.016], [5.754, 8.3, 23.545], [9.254, 5.858, 23.486], [5.706, 10.004, 19.79], [5.712, 2.043, 19.701], [4.015, 4.906, 18.123], [5.801, 8.762, 18.0], [2.229, 8.795, 17.778], [7.47, 0.915, 19.434], [9.268, 7.328, 19.044], [7.507, 3.373, 21.721], [4.004, 5.898, 21.531], [0.507, 5.89, 21.533], [0.376, 9.83, 17.933], [0.505, 3.364, 21.724], [4.003, 7.149, 23.117], [5.751, 0.609, 23.483], [2.253, 9.734, 22.008], [2.132, 4.812, 19.851], [0.504, 8.614, 21.714], [2.257, 5.857, 23.487], [5.755, 4.49, 22.012], [2.27, 2.06, 19.699], [4.002, 0.935, 19.416], [5.847, 7.322, 19.533], [5.753, 9.737, 22.014], [9.258, 4.487, 22.015], [7.49, 6.179, 19.419], [7.028, 7.447, 17.078], [9.263, 4.793, 19.865], [2.323, 3.534, 18.204], [0.406, 5.026, 17.803], [2.252, 3.046, 23.544], [2.33, 10.018, 19.677], [4.004, 3.372, 21.727], [7.287, 2.5, 14.168], [3.987, 2.418, 17.902], [3.942, 6.354, 19.405], [2.31, 4.351, 16.134], [9.253, 0.606, 23.481], [4.005, 8.62, 21.728], [0.503, 0.64, 21.53], [8.957, 3.639, 16.122], [7.46, 2.38, 17.988], [7.503, 5.899, 21.533], [0.52, 10.062, 13.492], [7.212, 8.008, 15.052], [9.254, 3.048, 23.541], [5.752, 5.858, 23.486], [9.283, 1.979, 19.643], [7.504, 1.903, 23.11], [0.452, 6.157, 19.489], [7.503, 8.621, 21.727], [2.252, 0.604, 23.48], [4.003, 1.899, 23.112], [9.269, 3.416, 18.187], [7.63, 9.91, 17.987], [2.031, 7.377, 19.362], [6.007, 4.033, 16.141], [7.61, 4.83, 16.093], [4.799, 1.323, 15.511], [9.471, 5.447, 13.715], [5.512, 9.243, 15.826], [5.908, 4.776, 19.865], [8.723, 9.074, 14.6], [3.997, 7.741, 17.887], [7.44, 3.476, 12.542], [1.111, 5.732, 16.311], [1.813, 2.429, 11.345], [8.978, 2.616, 14.679], [1.842, 0.606, 14.17], [1.35, 7.38, 16.715], [9.236, 9.071, 18.39], [5.631, 2.736, 14.848], [9.237, 3.754, 13.335], [8.221, 6.064, 14.964], [3.202, 0.899, 12.992], [0.564, 2.403, 17.904]]}, "structure_after_r2SCAN": {"cell_angstrom": [10.5, 10.5, 29.0], "elements": "O O O O O O Si O O O O Si O Si O O O O O O Si Si O O O Si O O Si Si O O Si O O O Si Si O O O Si O Si O Si O O O O O Si Si Si O O Si Si O Si O Si O Si O O O Si O O O Si O Hf Hf O O Hf O Hf Hf O O Hf O O Hf O O O O O Hf Hf Hf O O O O O O Hf O Hf O O O Hf O Hf O Hf Hf Hf O O Hf O O O O O O Hf O O O O O O O O Hf O O O Hf Hf O O Hf Hf O O O Al O Al O O O O Ga Al O Al Ga O Ga Ga O O O O", "tags": "01110010100100101010101110010100001011001011010001100111001001001101110112221122112222222111111122212222122211122111112121111222112112212122211111111111111111111111", "positions_angstrom": [[5.513, 0.102, 5.768], [9.492, 0.685, 9.998], [10.157, 6.593, 12.42], [6.168, 7.031, 10.638], [1.048, 9.253, 6.532], [4.401, 6.578, 8.656], [4.309, 3.262, 9.834], [0.268, 1.223, 5.727], [8.638, -0.184, 12.279], [9.171, 1.807, 7.713], [7.974, 6.078, 5.599], [9.536, 10.216, 13.659], [6.774, 4.021, 6.577], [9.333, 6.546, 8.34], [7.464, 5.321, 12.17], [2.059, 8.61, 8.845], [9.378, 1.026, 14.568], [5.366, 3.629, 8.659], [9.644, 6.614, 9.92], [2.837, 3.448, 9.218], [5.098, 7.681, 9.615], [8.251, 4.642, 6.377], [4.401, 4.396, 10.984], [4.957, 5.978, 12.869], [5.449, 3.362, 13.084], [6.03, 10.327, 8.782], [4.247, 4.987, 6.614], [6.788, 0.099, 10.22], [10.263, 1.562, 8.865], [2.431, 8.788, 10.381], [8.074, 7.434, 7.786], [4.642, 2.486, 6.36], [9.298, 1.867, 6.093], [9.106, 3.44, 5.655], [7.781, 2.214, 11.346], [2.879, 0.58, 6.267], [4.666, 10.42, 15.768], [1.89, 3.963, 14.462], [4.71, 0.629, 8.241], [7.489, 8.835, 5.672], [3.043, 10.139, 15.532], [4.408, 0.924, 6.651], [1.445, 7.72, 11.087], [2.932, 1.245, 11.42], [7.22, 0.104, 7.728], [4.413, 4.486, 12.585], [5.75, 8.758, 8.545], [9.016, 5.047, 7.766], [2.831, 7.26, 6.711], [1.15, 2.496, 14.48], [2.335, 10.345, 10.828], [1.318, 0.357, 6.647], [1.547, 7.996, 7.438], [1.501, 3.566, 10.175], [0.789, 5.264, 14.541], [1.185, 5.072, 10.719], [7.268, 7.373, 6.352], [4.265, 6.544, 7.034], [6.793, 7.686, 13.175], [5.257, 3.793, 7.046], [1.049, 0.831, 8.184], [6.359, 6.503, 12.162], [5.643, 7.14, 6.392], [7.098, 10.354, 6.116], [4.256, 1.813, 10.62], [3.993, 8.386, 10.572], [0.276, 7.023, 7.72], [8.16, 0.697, 10.958], [2.971, 4.237, 13.314], [0.201, 3.022, 9.407], [8.124, 0.929, 5.455], [0.373, 6.493, 11.004], [4.584, 10.457, 17.441], [0.824, 2.156, 22.872], [0.825, 7.411, 22.87], [6.077, 3.309, 23.294], [9.611, 10.258, 19.711], [5.987, 3.721, 18.012], [9.578, 8.56, 23.295], [9.576, 9.996, 21.766], [0.875, 1.079, 19.157], [7.942, 5.025, 17.514], [2.57, 8.558, 23.296], [7.824, 7.412, 22.875], [7.824, 0.907, 21.286], [4.324, 0.906, 21.284], [2.575, 4.745, 21.774], [6.075, 8.56, 23.303], [9.575, 6.118, 23.244], [6.032, 10.225, 19.593], [6.027, 2.246, 19.481], [4.29, 5.094, 17.893], [6.116, 8.95, 17.897], [2.52, 8.962, 17.545], [7.799, 1.128, 19.19], [9.615, 7.545, 18.784], [7.828, 3.633, 21.479], [4.325, 6.158, 21.288], [0.828, 6.149, 21.291], [0.688, 10.019, 17.672], [0.826, 3.624, 21.481], [4.324, 7.409, 22.875], [6.072, 0.869, 23.24], [2.574, 9.994, 21.765], [2.453, 5.038, 19.644], [0.825, 8.873, 21.472], [2.578, 6.116, 23.245], [6.076, 4.749, 21.769], [2.596, 2.271, 19.527], [4.321, 1.144, 19.176], [6.142, 7.524, 19.37], [6.074, 9.997, 21.771], [9.578, 4.747, 21.772], [7.8, 6.366, 18.996], [7.396, 7.558, 17.102], [9.551, 5.044, 19.605], [2.633, 3.711, 18.038], [0.751, 5.176, 17.622], [2.573, 3.306, 23.302], [2.652, 10.238, 19.401], [4.325, 3.632, 21.484], [7.701, 3.08, 14.313], [4.268, 2.586, 17.672], [4.255, 6.551, 19.181], [2.528, 4.379, 15.935], [9.574, 0.866, 23.239], [4.326, 8.88, 21.486], [0.824, 0.899, 21.287], [9.503, 3.677, 15.952], [7.78, 2.548, 17.747], [7.824, 6.159, 21.291], [0.646, 10.035, 13.483], [7.443, 7.901, 14.976], [9.575, 3.308, 23.299], [6.073, 6.118, 23.243], [9.605, 2.192, 19.437], [7.825, 2.163, 22.868], [0.771, 6.387, 19.251], [7.824, 8.88, 21.484], [2.573, 0.864, 23.237], [4.324, 2.159, 22.87], [9.598, 3.614, 17.991], [7.93, 10.099, 17.771], [2.35, 7.595, 19.172], [6.132, 4.096, 15.987], [7.888, 4.482, 15.698], [5.196, 1.259, 15.179], [9.687, 5.517, 13.609], [5.793, 9.205, 15.667], [6.23, 5.012, 19.59], [8.957, 8.981, 14.603], [4.305, 7.948, 17.684], [7.774, 3.571, 12.455], [1.406, 5.853, 16.115], [1.81, 2.448, 11.339], [9.618, 2.679, 14.483], [1.929, 0.606, 14.134], [1.652, 7.491, 16.545], [9.548, 9.272, 18.135], [5.933, 2.768, 14.71], [9.615, 3.831, 13.092], [8.409, 5.986, 14.83], [3.247, 1.025, 12.99], [0.904, 2.552, 17.706]]}, "run_times": ["melt and quench of 2 cells with the learned potential PET-MAD, 64 runs (164 atoms): 2,013 to 5,082 s each on 4 vCPUs (AMD EPYC, Intel Xeon).", "r²SCAN relaxation, 128 runs (164 atoms): 107 to 628 s each on 16 vCPUs (AMD EPYC, Intel Xeon).", "HSE06 single point, 4 runs (164 atoms): 346 to 918 s each on 16 vCPUs (AMD EPYC, Intel Xeon)."]}